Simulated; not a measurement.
{"formula": "CuSe2O5", "space_group": "Pbcn", "property": "relaxed structure and formation energy", "method": {"name": "r²SCAN", "program": "dft", "known_error": "On oxides and halides in our tests, it missed measured formation enthalpies by 0.07 eV per atom and volumes by 1% on average. Its competing phases and elements may have used any of our builds. Put on one zero, their energies agreed within 0.13 meV per atom in nine of ten, but about one magnetic run in fifty ended in another state."}, "notes": ["A learned potential took the relaxation's first steps, and DFT finished it. No distortion of lower symmetry was looked for, except any that an order of spins or orbitals brings, so the crystal may be unstable against one.", "The hull is built from a list of measured and predicted phases of these elements, in the same method. Most of those were relaxed by a learned potential and then loosely by DFT, which in a few left the potential's cell as it was.", "In our tests the cohesive energies of 22 transition metals missed by 0.4 eV per atom on average, and a compound carries its elements' errors in proportion.", "A label such as O1 counts that element's sites, in the structure's order.", "The formation energy is relative to fcc Cu, trigonal Se and O₂ molecules.", "r²SCAN binds monovalent Cu in oxides too weakly against divalent Cu and the metal, by about 0.1 eV for each Cu atom in our test against measurement. So it makes Cu₂O unstable against CuO and Cu, though the real one is stable.", "Its gap is called direct or indirect in the zone of the magnetic cell, which is twice as large as the crystal's primitive cell and folds its bands.", "r²SCAN can choose the wrong magnetic order, or give one to a crystal that really has none."], "caution": "Some of these results are doubtful; see the notes after them.", "values": {"formation_energy_eV_per_atom": -0.743, "energy_above_hull_meV_per_atom": 30, "cohesive_energy_eV_per_atom": 3.64, "band_gap_eV": 0.91, "gap_is_direct": false, "least_direct_gap_eV": 0.93, "density_g_per_cm3": 4.76, "volume_Å3_per_atom": 13.16, "magnetic_order": "antiferromagnetic", "kind_of_order_is_decided_in_this_method": true, "net_moment_μB_per_formula_unit": 0.0, "dimensions_of_bonding": 3, "is_polar": false, "nearest_neighbours_Å": {"Se–O": 1.66, "Cu–O": 1.95}, "neighbours": {"Cu": "6 O (2 at 1.95, 2 at 2.17 and 2 at 2.18 Å) [CuO₆ octahedron, uneven bonds, angles 77 to 104°]", "Se": "3 O (1 at 1.66, 1 at 1.72 and 1 at 1.84 Å) [SeO₃ trigonal pyramid]", "O1": "2 Se at 1.84 Å (122° apart)", "O2": "1 Se at 1.72 Å and 2 Cu at 1.95 and 2.18 Å", "O3": "1 Se at 1.66 Å and 1 Cu at 2.17 Å (Se–O–Cu 126°)"}, "shortest_distances_of_other_pairs_Å": {"Cu–Cu": 3.24}, "lowest_mixture_of_other_formulas": [{"formula": "CuSeO3", "space_group": "Pbca", "share_of_atoms": 0.625, "formation_energy_eV_per_atom": -0.789, "structure_is_from": "the Materials Project"}, {"formula": "SeO2", "space_group": "P4_2/mbc", "share_of_atoms": 0.375, "formation_energy_eV_per_atom": -0.705, "structure_is_from": "the Materials Project"}], "energy_above_that_mixture_meV_per_atom": 14}, "measured": ["Measured on CuSe2O5 (C2/c): volume 13.97 Å³/atom (292 K, diffraction)."], "structure": {"cell": {"a": 6.696, "b": 10.731, "c": 5.859}, "sites": [["Cu", "4c", 0, 0.0647, 0.25], ["Se", "8d", 0.1281, 0.346, 0.0169], ["O", "4c", 0, 0.4286, 0.25], ["O", "8d", 0.1585, 0.0653, 0.5285], ["O", "8d", 0.1976, 0.2143, 0.1438]], "relaxed_in": "r²SCAN", "before_relaxation": {"source": "a calculated one from the Alexandria database", "space_group": "Pbcn", "cell": {"a": 6.843, "b": 10.656, "c": 6.063}, "sites": [["Cu", "4c", 0, 0.0646, 0.25], ["Se", "8d", 0.1348, 0.3453, 0.0282], ["O", "4c", 0, 0.4324, 0.25], ["O", "8d", 0.1517, 0.0664, 0.5409], ["O", "8d", 0.2013, 0.2111, 0.1607]]}}, "notes_on_the_results": {"notes": ["Through its 6 O, Cu shares edges with 2 Cu, and corners with 6 Se. Through its 3 O, Se shares corners with 3 Cu and 1 Se (Se–O–Se 122°).", "The crystal lies 30 meV per atom above another structure of this formula, a measured one (COD 2211417) in space group C2/c. That structure has a formation energy of −0.773 eV per atom and 14.2 Å³ per atom, and is listed with 16 atoms in its primitive cell. On its own mesh of k-points, that structure's gap is 1.5 eV in r²SCAN (a full calculation may find another magnetic order, and a gap that differs by about 1 eV).", "Without a U, the gap in r²SCAN of a compound with moments on an open d shell can be several times too narrow."]}, "run_times": {"relaxation_and_ground_state": ["The learned potential PET-MAD, first guess at the structure, which DFT may not use (32 atoms): 19 s on 4 vCPUs (AMD EPYC).", "r²SCAN single point, 2 runs (32 atoms): 26 s (48 k-points, light settings) and 52 s (24 k-points, spin-polarised) on 4 vCPUs (Intel Xeon).", "r²SCAN single point, 18 runs (spin-polarised): from 7 s (32 atoms, 48 k-points, light settings) to 2.4 min (64 atoms, 60 k-points) on 16 vCPUs, summing to 11 min.", "r²SCAN relaxation, 3 runs (spin-polarised): from 26 s (32 atoms, 48 k-points, 6 steps) to 50 s (64 atoms, 45 k-points, 6 steps) on 16 vCPUs, summing to 2.0 min.", "r²SCAN single point with band energies, 2 runs (64 atoms, 60 k-points, spin-polarised): 2.1 min (bands at 55 k-points) and 7.3 min (bands at 46 k-points) on 16 vCPUs.", "Together these used 6.0 vCPU-hours."]}}